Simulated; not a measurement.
{"formula": "BiCuOSe", "space_group": "P4/nmm", "property": "the gap in a hybrid whose share of exact exchange follows the crystal's screening", "method": {"name": "a dielectric-dependent hybrid, starting from the crystal as relaxed in r²SCAN", "program": "dft", "run_in": "DD-r²SCANH", "by_quantity": ["band gap: DD-r²SCANH; without spin–orbit coupling, which may invert its bands"], "in_general": "DD-r²SCANH is r²SCAN with a share 1/ε∞ of exact exchange at every range. Elements beyond Ni bring spin–orbit coupling, except beside some lanthanides. Zero-point motion, narrowing wide gaps by up to 1 eV, is omitted. Allowing for both, over 39 solids (Riemelmoser et al., 2026, Nat. Commun. 17, 8323) its mean error was 0.1 eV for gaps under 4.5 eV and 0.4 above. HSE06 rivals it only below 2 eV. The DFT code gives the permittivity and the levels, and our own scripts find the band edges among them.", "caveats": ["This hybrid has no fitted number, but its authors chose r²SCAN as its base by agreement with measured band gaps, and this crystal may have been among those compared."]}, "notes": ["The DFT code calculated the crystal as relaxed in r²SCAN, with no atom moved, in the dielectric-dependent hybrid DD-r²SCANH, which here is r²SCAN with 7.7% exact exchange at every range."], "caution": "Some of these results are doubtful; see the notes after them.", "values": {"band_gap_by_DD-r²SCANH_in_eV": null, "excess_of_the_least_direct_gap_over_the_band_gap_by_DD-r²SCANH_in_eV": null, "electronic_permittivity_by_r²SCAN": 12.93}, "structure": {"origin_choice": 2, "cell": {"a": 3.916, "c": 9.035}, "sites": [["Bi", "2c", 0.25, 0.25, 0.3612], ["Cu", "2a", 0.75, 0.25, 0], ["O", "2b", 0.75, 0.25, 0.5], ["Se", "2c", 0.25, 0.25, 0.8276]], "relaxed_in": "r²SCAN", "starting_structure": "a calculated one from the Materials Project"}, "notes_on_the_results": {"notes": ["That share is the inverse of the electronic permittivity, which by perturbation theory in r²SCAN is 12.9, the mean of the principal values 11.7, 13.5 and 13.5.", "Band gap in DD-r²SCANH, without spin–orbit coupling: 0.98 eV, indirect, from a point near k = (0.19, 0.17, 0.01) to Γ. The least direct gap is 1.07 eV, at Z. Here k is in the reciprocal axes of the conventional cell.", "The gap with the coupling isn't given. The coupling leaves r²SCAN with a gap of only 0.21 eV, so this calculation can't rule out that it inverts the bands, which this hybrid would misjudge."]}, "run_times": {"this_calculation": ["r²SCAN DFPT permittivity and Born charges with their ground state (8 atoms, 256 k-points, 1,014-point k-mesh for the density and further k-points of its own for the field's response): 49 s on 16 vCPUs (AMD EPYC).", "r²SCAN-based global hybrid single point, 2 runs (8 atoms, 147 k-points): 18 to 35 s each on 16 vCPUs (AMD EPYC).", "r²SCAN-based global hybrid single point with band energies (8 atoms, 147 k-points, bands at 8 k-points): 3.2 min on 16 vCPUs (AMD EPYC).", "Together these used 79 vCPU-minutes."]}}